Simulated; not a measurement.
{"formula": "Rb3AgBe2F8", "space_group": "P-3m1", "property": "spin–orbit splittings at the band edges", "method": {"name": "r²SCAN with spin–orbit coupling", "program": "dft", "known_error": "In our tests on 11 semiconductors with no atom heavier than tellurium, r²SCAN's split-off energies were typically 5% under the measured ones (in Carrier and Wei, arXiv:cond-mat/0403409), while its gaps are usually too narrow, and its spin splittings have had only one test against measurement (Sakano et al., arXiv:1205.3005)."}, "notes": ["The bands, and so the gap, were made self-consistent with spin–orbit coupling, with no atom moved.", "The crystal has an inversion, which with time reversal keeps every level twofold, so no band's spins are split.", "The remaining notes are on the crystal's structure and ground state.", "r²SCAN puts Cu's and Ag's filled d levels too high, so such a compound's gap is typically 1 to 2 eV too narrow, and can close."], "structure": {"cell": {"a": 5.814, "c": 7.544}, "sites": [["Rb", "1a", 0, 0, 0], ["Rb", "2d", "1/3", "2/3", 0.3324], ["Ag", "1b", 0, 0, 0.5], ["Be", "2d", "1/3", "2/3", 0.7775], ["F", "2d", "1/3", "2/3", 0.9773], ["F", "6i", 0.1886, 0.8114, 0.6996]], "relaxed_in": "r²SCAN", "starting_structure": "a calculated one, made by putting other elements into a structure from the Materials Project or the Crystallography Open Database and relaxing it with the learned potential PET-OMat"}, "values": {"r²SCAN_gap_without_the_coupling_eV": 4.37, "r²SCAN_gap_with_the_coupling_eV": 4.3, "valence_top_at": "M", "conduction_bottom_at": "Γ", "valence_spin_splitting_meV": 0, "valence_spin_splitting_coefficient_α_eV_Å": 0, "conduction_spin_splitting_meV": 0, "conduction_spin_splitting_coefficient_α_eV_Å": 0}, "ground_state": {"method": "r²SCAN", "program": "dft", "energy_above_hull_meV_per_atom": 11, "magnetic_order": "none"}, "notes_on_the_results": {"notes": ["Without the coupling, neither edge is a threefold level that lies clear of the other bands, so no split-off energy is given."]}, "run_times": {"this_property": ["r²SCAN+SOC single point with band energies (14 atoms, 48 k-points, with a search for the band edges over many further k-points): 15 s on 16 vCPUs (Intel Xeon)."]}}